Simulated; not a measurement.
{"formula": "TaVCo", "space_group": "Amm2", "property": "orbital make-up of the electronic states", "method": {"name": "r²SCAN, with Löwdin's projections of the states", "program": "our DFT code", "known_error": "In our tests on 61 crystals, our DFT code and VASP agreed within 0.05 eV on a centre and 1 point on a share nine times in ten, but another choice of orbitals often changes a share by 10 to 60% of itself, and typically moves a centre by 0.1 eV, or by 0.3 for an early metal's d and 0.7 for a metal's p."}, "notes": ["Our DFT code projects the states on free atoms' orbitals, made orthogonal by Löwdin's method, and our own script averages over energy, so counts and shares are approximate.", "A shell's centre is the mean energy of the middle 80% of its filled states, over all its element's atoms, and its marks are the means around their 10% and 90% points. Its count includes its share of the bonds, so a formally empty shell has one too.", "Energies are from the Fermi level, and states are counted down to −12 eV, or −17 for Ta 5d and V 3d. A shell may have gaps between its marks, so its centre is a mean and needn't be a level. Weight in a distant band can pull a mark far out, and the centre too.", "Densities of states are of both spins, and are converged to about 5%, except beside narrow peaks and in dips. Those at the Fermi level are averaged over about 0.1 eV, so beside a steep edge they take in its tail.", "The rest of the states lies in shells that aren't named, such as most elements' outer s, or in no orbital, as between the atoms. Most metals' empty p shells aren't projected on, so their neighbours' counts and shares take in part of that weight.", "These states are calculated without spin–orbit coupling, which would split Ta 5d.", "The remaining notes are on the crystal's structure and ground state.", "r²SCAN puts the magnetic metals Cr, Fe and Co too low in energy beside many of their compounds, so one that has been made can seem unstable, most of all where that element is among its competing phases.", "r²SCAN can give a metal moments that are too large, or that the real one lacks, and can choose the wrong order."], "values": {"filled_shells": {"Ta 5d": {"electrons_per_atom": 4.1, "centre_eV": -2.33, "lower_mark_eV": -4.5, "upper_mark_eV": -0.5}, "V 3d": {"electrons_per_atom": 4.0, "centre_eV": -1.98, "lower_mark_eV": -4.0, "upper_mark_eV": -0.5}, "Co 3d": {"electrons_per_atom": 7.8, "centre_eV": -2.43, "lower_mark_eV": -4.0, "upper_mark_eV": -0.8}}, "states_at_the_fermi_level_per_eV_per_atom": 0.86, "mean_states_per_eV_per_atom_in_ranges_from_the_fermi_level": {"−1.5 to 0 eV": 1.08, "−0.3 to 0 eV": 0.82, "0 to 0.3 eV": 1.02, "0 to 1.5 eV": 1.07}, "shares_at_the_fermi_level_percent": {"V 3d": 34, "Co 3d": 31, "Ta 5d": 27, "the rest": 8}, "states_at_the_fermi_level_per_eV_per_atom_of_its_element": {"Ta 5d": 0.68, "V 3d": 0.89, "Co 3d": 0.79}}, "structure": {"cell": {"a": 7.859, "b": 4.91, "c": 8.517}, "sites": [["Ta", "4c", 0.1923, 0, 0], ["Ta", "4c", 0.3189, 0, 0.33], ["V", "4c", 0.2658, 0, 0.6641], ["V", "4d", 0, 0.2444, 0.2579], ["Co", "2a", 0, 0, 0.5032], ["Co", "2b", 0.5, 0, 0.8419], ["Co", "4e", 0.5, 0.2409, 0.0823]], "relaxed_in": "r²SCAN", "starting_structure": "a calculated one from the Open Quantum Materials Database"}, "ground_state": {"method": "r²SCAN", "program": "our DFT code", "energy_above_hull_meV_per_atom": 17, "magnetic_order": "antiferromagnetic"}, "notes_on_the_results": {"notes": ["Within 1.5 eV of the Fermi level the density of states, per eV and atom and averaged over about 0.1 eV, is highest (1.48) at the lower end of that range. Within 1.5 eV of the Fermi level it is lowest (0.81) at −0.10 eV."]}, "run_times": {"this_property": ["Our DFT code, r²SCAN single point with density of states (24 atoms, 140 k-points, 1,008-point k-mesh for the density of states, spin-polarised): 5.8 min on 16 vCPUs (AMD EPYC)."]}}